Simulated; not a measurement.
{"formula": "Cr(PO4)(OH)", "space_group": "P-1", "property": "magnetic ground state among collinear orders", "method": {"name": "r²SCAN+U (U = 1 eV on Cr)", "program": "dft", "known_error": "On oxides and halides with a U in our tests, it told rightly whether a magnet has a net moment or is an antiferromagnet in 158 of 184, missed measured ordered moments by 0.3 μB on average, and gave an order to 10 of 11 that really have none. Its competing phases and elements may have used any of our builds. Put on one zero, their energies agreed within 0.13 meV per atom in nine of ten, but about one magnetic run in fifty ended in another state."}, "notes": ["The moments are spins alone, and a site's is that within a sphere whose radius is about 0.4 of its atom's shortest bond.", "A label such as Cr1 counts that element's sites, in the structure's order.", "The polarisation is averaged over about 0.1 eV."], "caution": "Some of these results are doubtful; see the notes after them.", "structure": {"cell": {"a": 5.148, "b": 5.119, "c": 7.09, "alpha": 105.84, "beta": 107.69, "gamma": 100.98}, "sites": [["Cr", "1a", 0, 0, 0], ["Cr", "1b", 0, 0, 0.5], ["H", "2i", 0.3165, -0.0636, 0.3025], ["P", "2i", 0.3214, 0.6706, 0.7637], ["O", "2i", 0.1006, 0.6806, 0.8672], ["O", "2i", 0.1162, 0.9348, 0.258], ["O", "2i", 0.2559, 0.3647, 0.6119], ["O", "2i", 0.3073, 0.8682, 0.632], ["O", "2i", 0.3768, 0.2415, 0.0729]], "relaxed_in": "r²SCAN+U (U = 1 eV on Cr)", "starting_structure": "a calculated one from the Materials Project"}, "values": {"magnetic_order": "ferromagnetic", "kind_of_order_is_decided_in_this_method": true, "net_moment_μB_per_formula_unit": 2.0, "magnetisation_T": 0.29, "site_moments_μB": {"Cr1": 1.79, "Cr2": 1.86, "O2": -0.04, "O3": -0.07}, "spin_polarisation_at_fermi_level_percent": 100, "whole_band_gap_of_the_insulating_spin_eV": 3.08, "list_of_orders": [{"order": "parallel spins", "energy_meV_per_magnetic_atom": 0}, {"order": "spins opposed in none of the Cr1–Cr2 pairs at 3.55 Å, none of the Cr1–Cr1 pairs at 5.12 Å and all at 5.15 Å", "energy_meV_per_magnetic_atom": 13.3}, {"order": "spins opposed in none of the Cr1–Cr2 pairs at 3.55 Å, all of the Cr1–Cr1 pairs at 5.12 Å and all at 5.15 Å", "energy_meV_per_magnetic_atom": 17.8}, {"order": "spins opposed in all of the Cr1–Cr2 pairs at 3.55 Å, none of the Cr1–Cr1 pairs at 5.12 Å and all at 5.15 Å", "energy_meV_per_magnetic_atom": 34}]}, "ground_state": {"method": "r²SCAN+U", "program": "dft", "energy_above_hull_meV_per_atom": 36}, "notes_on_the_results": {"notes": ["By their coarse meshes of k-points, the list's energies can be several meV off.", "This is the lowest state found from 19 collinear starts. The list's distances and energies, per Cr, are from rougher runs with fewer k-points, on the structure relaxed from parallel spins. With the two compared states relaxed and with the full k-points, the best other state lies 12.2 meV per Cr higher. The list leaves out further states, from +22 up.", "The electrons with a U may settle in several states, and this is the lowest that a search found in this cell.", "It is a half-metal, with its gap in the minority spin.", "The crystal comes out as a metal with its U, which suits insulators: a U favours moments, and an order of charges or orbitals that would open a gap can be missed."]}}